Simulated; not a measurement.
{"formula": "NaMnBO3", "space_group": "C2/c", "property": "band gap", "method": {"name": "HSE06, without phonons or spin–orbit coupling", "program": "dft"}, "notes": ["Whether the gap is direct is judged in the zone of the magnetic cell, which is twice as large as the crystal's primitive cell and folds its bands.", "Excitations within a partly filled d shell can absorb light far below this gap.", "The remaining notes are on the crystal's structure and ground state.", "r²SCAN+U can choose the wrong magnetic order, or give one to a crystal that really has none."], "structure": {"cell": {"a": 5.081, "b": 8.997, "c": 5.775, "beta": 101.53}, "sites": [["Na", "4e", 0, 0.3351, 0.25], ["Mn", "4a", 0, 0, 0], ["B", "4e", 0, 0.6694, 0.25], ["O", "4e", 0, 0.8228, 0.25], ["O", "8f", 0.214, 0.406, 0.6933]], "relaxed_in": "r²SCAN+U (U = 1.7 eV on Mn)", "starting_structure": "a calculated one from the Materials Project"}, "values": {"band_gap_eV": 4.3, "gap_type": "direct", "least_direct_gap_eV": 4.3, "sizes_of_the_largest_moments_within_atomic_spheres_μB": {"Mn": 4.24}}, "ground_state": {"method": "r²SCAN+U", "program": "dft", "energy_above_hull_meV_per_atom": 16, "band_gap_eV": 3.35, "magnetic_order": "antiferromagnetic"}, "notes_on_the_results": {"on_the_method": {"known_error": "We have no test on such salts of divalent manganese, and in our tests on ten ionic halides without moments, to which it gave 4 to 6 eV, HSE06 was 1.1 to 2.6 eV narrower than the measured band gap."}}, "run_times": {"this_property": ["HSE06 single point with band energies (24 atoms, 24 k-points, bands at 5 k-points, spin-polarised): 26 s on 16 vCPUs (Intel Xeon)."]}}